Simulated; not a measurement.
{"formula": "Nb2CSe2", "space_group": "P-3m1", "property": "one free layer's structure and bands, and the energy to peel it off the crystal", "method": {"name": "r²SCAN+rVV10", "program": "dft", "known_error": "In our tests its exfoliation energies lay within the wide scatter of measurements for three crystals and 35% under the one measurement for a fourth, and of gapless layers only graphene has been compared, whose work function it put 0.3 eV too low."}, "notes": ["The layer's values leave out spin–orbit coupling.", "The shortest contact between the crystal's layers is Se–Se.", "The layer was relaxed with about 14 Å of vacuum between its images, keeping its symmetry, and wasn't tested for distortions or unstable vibrations. Its cell is converged to about 0.3% by its stress, with any steps made between relaxations in fixed cells.", "The space group and the ground state are the bulk crystal's, as are the sizes of the errors in the later notes, though their warnings about the method hold for the layer too."], "structure": {"free_layer": {"layer_group_in_its_standard_setting": "p-3m1", "cell": {"a": 3.323, "b": 3.323, "gamma": 120.0}, "columns": ["element", "x", "y", "height_Å"], "atoms": [["Nb", 0.3333, 0.6667, -1.16], ["Nb", 0.6667, 0.3333, 1.16], ["C", 0.0, 0.0, 0.0], ["Se", 0.6667, 0.3333, -2.949], ["Se", 0.3333, 0.6667, 2.949]], "relaxed_in": "r²SCAN+rVV10"}, "bulk_crystal": {"cell": {"a": 3.323, "c": 9.082}, "sites": [["Nb", "2d", "1/3", "2/3", 0.1279], ["C", "1a", 0, 0, 0], ["Se", "2d", "1/3", "2/3", 0.6754]], "relaxed_in": "r²SCAN+rVV10", "starting_structure": "a calculated one from the Open Quantum Materials Database"}}, "values": {"exfoliation_energy_meV_per_Å2": 25.6, "exfoliation_energy_meV_per_atom": 49, "layer_band_gap_eV": 0.0, "layer_states_at_fermi_level_per_eV_per_atom": 0.18, "layer_work_function_eV": 5.27, "layer_magnetic_order": "none", "layer_thickness_between_outermost_nuclei_Å": 5.9, "layer_strain_when_freed_percent": 0.0, "layer_spacing_in_the_crystal_Å": 9.08, "shortest_contact_between_layers_Å": 3.72}, "ground_state": {"method": "r²SCAN+rVV10", "program": "dft", "energy_above_hull_meV_per_atom": 9, "magnetic_order": "none"}, "notes_on_the_results": {"notes": ["The remaining notes are on the crystal's structure and ground state.", "The crystal lies 9 meV per atom above another structure of this formula, one from our own calculations in space group P3m1."]}, "run_times": {"this_property": ["r²SCAN+rVV10 single point, 8 runs (5 atoms): from 8 s (289 k-points, cell with vacuum) to 37 s (2,312 k-points) on 4 vCPUs (AMD EPYC), summing to 2.5 min.", "r²SCAN+rVV10 single point (5 atoms, 2,312 k-points): 22 s on 16 vCPUs (AMD EPYC).", "r²SCAN+rVV10 relaxation in a fixed cell, 2 runs (5 atoms, 289 k-points, cell with vacuum, 4 steps): 7 s each on 16 vCPUs (AMD EPYC).", "r²SCAN+rVV10 single point with band energies (5 atoms, 289 k-points, bands at 172 k-points, cell with vacuum): 8 s on 16 vCPUs (AMD EPYC).", "Together these used 22 vCPU-minutes."]}}